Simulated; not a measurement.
{"formula": "TiSn2O4", "space_group": "P4_2/mbc", "property": "surface energy and band edges", "of": {"face": "(1 1 0)", "termination": "Sn, with O at 0.95 Å beneath it as cut"}, "method": {"name": "r²SCAN on a slab, with HSE06 for the band edges that are marked so", "program": "dft", "known_error": "In our tests on ten faces, ionisation energies were on average 0.4 eV off in HSE06 and 0.8 in r²SCAN, and up to 1.1 and 1.7 too low (MgO), and seven faces' affinities 0.3 and 0.4 eV off on average, and up to 0.9 and 1.2; the surface energy is untested."}, "notes": ["The cut parts a slightly buckled plane of atoms, and a face that ends in the whole plane can have very different values.", "The cut breaks 5.6 Sn–O (2.20 Å) bonds per nm², for the two new faces together.", "The slab is bare and stoichiometric. A learned potential (PET-OMat) chose its cut and starting positions, from which r²SCAN relaxed it, with its middle held. A reconstruction may have been missed.", "The values leave out spin–orbit coupling.", "The remaining notes are on the crystal's structure and ground state.", "The gap in r²SCAN is typically 20 to 30% too narrow, by our tests."], "structure": {"cell": {"a": 8.533, "c": 5.923}, "sites": [["Ti", "4d", 0, 0.5, 0.25], ["Sn", "8h", 0.148, 0.1633, 0], ["O", "8g", 0.3366, 0.8366, 0.25], ["O", "8h", 0.0979, 0.6192, 0]], "relaxed_in": "r²SCAN", "starting_structure": "a calculated one from the Materials Project", "slab": {"atoms": 84, "thickness_A": 18.1, "surface_cell": {"a": 5.92, "b": 12.07, "gamma": 90.0}}}, "values": {"surface_energy_J_per_m2": 0.29, "ionisation_energy_eV": 4.72, "electron_affinity_eV": 3.5, "ionisation_energy_hse06_eV": 4.96, "electron_affinity_hse06_eV": 3.0, "gap_at_face_eV": 1.22, "tensile_surface_stress_averaged_over_directions_N_per_m": 0.1, "outer_atoms_move_out_from_slab_middle_A": {"Sn": -0.47}}, "ground_state": {"method": "r²SCAN", "program": "dft", "energy_above_hull_meV_per_atom": 22, "magnetic_order": "none"}, "run_times": {"this_property": ["The learned potential PET-OMat, first guess at the structure, which DFT may not use (28 atoms): 10 s on 4 vCPUs (Intel Xeon).", "The learned potential PET-OMat, screening and relaxations of candidate slabs, 4 runs (at most 128 atoms): from 2.0 min (1 face) to 7.6 min (12 faces) on 16 vCPUs, summing to 15 min.", "r²SCAN relaxation in a fixed cell, 6 runs (cell with vacuum): from 1.9 min (56 atoms, 6 k-points, 5 steps) to 40 min (140 atoms, 4 k-points, 11 steps) on 16 vCPUs (AMD EPYC), summing to 67 min.", "r²SCAN single point, 9 runs: from 38 s (28 atoms, 510 k-points) to 11 min (140 atoms, 8 k-points, cell with vacuum) on 16 vCPUs (AMD EPYC), summing to 23 min.", "r²SCAN single point, 6 runs: from 13 s (28 atoms, 36 k-points) to 1.9 min (56 atoms, 6 k-points, cell with vacuum) on 4 vCPUs (AMD EPYC), summing to 4.0 min.", "r²SCAN single point (140 atoms, 30 k-points, cell with vacuum): 17 min on 32 vCPUs (AMD EPYC).", "r²SCAN single point with band energies, 3 runs (cell with vacuum): from 3.6 min (84 atoms, 8 k-points, bands at 18 k-points) to 12 min (140 atoms, 4 k-points, bands at 14 k-points) on 16 vCPUs (AMD EPYC), summing to 24 min.", "r²SCAN single point with band energies, 2 runs (28 atoms, bands at 1 k-point): 21 s (16 k-points) and 30 s (54 k-points) on 4 vCPUs (AMD EPYC).", "HSE06 single point with band energies (28 atoms, 54 k-points, bands at 1 k-point): 4.3 min on 16 vCPUs (AMD EPYC).", "HSE06 single point, 2 runs (56 atoms, cell with vacuum): 16 min (3 k-points) and 19 min (6 k-points) on 16 vCPUs (AMD EPYC).", "HSE06 single point (84 atoms, 4 k-points, cell with vacuum): 2.9 h on 32 vCPUs (AMD EPYC).", "Together these used 146 vCPU-hours.", "These runs were for 4 cuts of its faces together."]}}